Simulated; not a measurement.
{"formula": "SrBi2Se4", "space_group": "Cmcm", "property": "relaxed structure and formation energy", "method": {"name": "r²SCAN+rVV10", "program": "dft"}, "notes": ["A learned potential took the relaxation's first steps, and DFT finished it. No distortion of lower symmetry was looked for, except any that an order of spins or orbitals brings, so the crystal may be unstable against one.", "The values with spin–orbit coupling rest on a further run, with no atom moved. All the others leave it out. In our tests on four compounds of Pb, formation energies lay 0.12 eV per atom below measured enthalpies on average without the coupling, and 0.03 below with it.", "The hull is built from a list of measured and predicted phases of these elements, in the same method. Most of those were relaxed by a learned potential and then loosely by DFT, which in a few left the potential's cell as it was.", "Without spin–orbit coupling, which lowers free atoms of Tl, Pb, Bi and Po, the cohesive energy is too high.", "A label such as Se1 counts that element's sites, in the structure's order.", "The formation energy is relative to fcc Sr (ferromagnetic in r²SCAN+rVV10, unlike the real metal; the moments lower that metal by about 8 meV per Sr atom), rhombohedral Bi and trigonal Se.", "Our list of phases has no other structure of this formula, so none was compared.", "Its two gaps alone don't show whether spin–orbit coupling has inverted the bands.", "Without spin–orbit coupling, the gap in r²SCAN+rVV10 of a compound of Pb, Bi or Po can be far wider than the real one, as it is in PbTe and Bi₂Te₃.", "With spin–orbit coupling a gap in r²SCAN+rVV10 is usually too narrow, unless the bands are inverted, so it needn't be nearer the real one than the gap without."], "values": {"formation_energy_eV_per_atom": -0.967, "energy_above_hull_meV_per_atom": 34, "cohesive_energy_eV_per_atom": 3.52, "band_gap_eV": 0.97, "gap_is_direct": true, "least_direct_gap_eV": 0.97, "density_g_per_cm3": 6.66, "volume_Å3_per_atom": 29.26, "magnetic_order": "none", "formation_energy_with_spin_orbit_eV_per_atom": -0.883, "band_gap_with_spin_orbit_eV": 0.21, "least_direct_gap_with_spin_orbit_eV": 0.21, "dimensions_of_bonding": 3, "is_polar": false, "nearest_neighbours_Å": {"Bi–Se": 2.82, "Sr–Se": 3.02}, "neighbours": {"Sr": "8 Se (2 at 3.02, 4 at 3.21 and 2 at 3.89 Å)", "Bi": "6 Se at 2.82 to 2.98 Å [BiSe₆ octahedron, angles 86 to 94°]", "Se1": "4 Bi at 2.97 Å and 2 Sr at 3.89 Å", "Se2": "2 Bi at 2.82 Å and 2 Sr at 3.02 Å", "Se3": "3 Bi (2 at 2.91 and 1 at 2.98 Å) and 2 Sr at 3.21 Å"}, "lowest_mixture_of_other_formulas": [{"formula": "Sr4Bi6Se13", "space_group": "P2_1/m", "share_of_atoms": 0.821, "formation_energy_eV_per_atom": -1.122, "structure_is_from": "the Materials Project"}, {"formula": "Bi2Se3", "space_group": "R-3m", "share_of_atoms": 0.179, "formation_energy_eV_per_atom": -0.439, "structure_is_from": "the Materials Project"}], "energy_above_that_mixture_meV_per_atom": 34}, "structure": {"cell": {"a": 4.18, "b": 13.761, "c": 14.245}, "sites": [["Sr", "4c", 0, 0.1133, 0.25], ["Bi", "8f", 0, 0.3656, 0.0713], ["Se", "4a", 0, 0, 0], ["Se", "4c", 0, 0.4545, 0.25], ["Se", "8f", 0, 0.2732, 0.6183]], "relaxed_in": "r²SCAN+rVV10", "before_relaxation": {"source": "a calculated one from the Alexandria database", "space_group": "Cmcm", "cell": {"a": 4.229, "b": 13.931, "c": 14.407}, "sites": [["Sr", "4c", 0, 0.113, 0.25], ["Bi", "8f", 0, 0.3661, 0.0714], ["Se", "4a", 0, 0, 0], ["Se", "4c", 0, 0.4559, 0.25], ["Se", "8f", 0, 0.2729, 0.6172]]}}, "notes_on_the_results": {"notes": ["Through its 8 Se, Sr shares faces with 2 Sr, edges with 10 Bi, and corners with 2 Sr and 4 Bi. Through its 6 Se, Bi shares edges with 5 Sr and 5 Bi, and corners with 2 Sr and 3 Bi (Bi–Se–Bi 129 to 180°).", "The relaxed crystal is itself among the listed phases, one from Alexandria.", "No moments survive from a start with parallel spins.", "The band gap is direct, at the zone-boundary point k = (0, 1, 0). Here k is in the reciprocal axes of the conventional cell."], "on_the_method": {"known_error": "On compounds with a large volume per atom in our tests, it missed measured formation enthalpies by 0.06 eV per atom and volumes by 1.7% on average. Its competing phases and elements may have used any of our builds. Put on one zero, their energies agreed within 0.13 meV per atom in nine of ten, but about one magnetic run in fifty ended in another state."}}, "run_times": {"relaxation_and_ground_state": ["The learned potential PET-MAD, first guess at the structure, which DFT may not use (14 atoms): 12 s on 4 vCPUs (AMD EPYC).", "r²SCAN+rVV10 single point, 3 runs (14 atoms): from 16 s (40 k-points) to 22 s (24 k-points, spin-polarised) on 4 vCPUs (AMD EPYC), summing to 57 s.", "r²SCAN+rVV10 relaxation (14 atoms, 48 k-points, 5 steps): 12 s on 16 vCPUs (AMD EPYC).", "r²SCAN+rVV10 single point with band energies, 2 runs (14 atoms, 80 k-points): 13 s (bands at 18 k-points) and 19 s (bands at 84 k-points) on 16 vCPUs (AMD EPYC).", "r²SCAN+rVV10+SOC single point with band energies, 2 runs (14 atoms, 40 k-points): 21 s (bands at 9 k-points) and 24 s (with a search for the band edges over many further k-points) on 16 vCPUs (AMD EPYC).", "Together these used 28 vCPU-minutes."]}}